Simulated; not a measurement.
{"formula": "Ba3CdSi2O8", "space_group": "P-3m1", "property": "band gap", "method": {"name": "HSE06, without phonons or spin–orbit coupling, but for the values that name the coupling", "program": "dft", "known_error": "In our tests on crystals other than halides to which it gave 4 to 6 eV, HSE06 missed 14 measured band gaps by 0.4 eV on average, nearly always too narrow, and 28 edges of absorption by as much, either way."}, "notes": ["HSE06's band edges were sought on its k-mesh, at points where the ground state's bands lie at or near their edges, and where its own levels pointed to a narrower gap. So a place that symmetry doesn't fix is usually taken from those bands, and is only rough.", "Coordinates of k are in the reciprocal axes of the conventional cell."], "structure": {"cell": {"a": 5.74, "c": 7.381}, "sites": [["Ba", "1a", 0, 0, 0], ["Ba", "2d", "1/3", "2/3", 0.3304], ["Cd", "1b", 0, 0, 0.5], ["Si", "2d", "1/3", "2/3", 0.7777], ["O", "2d", "1/3", "2/3", 0.9947], ["O", "6i", 0.1795, 0.8205, 0.6943]], "relaxed_in": "r²SCAN", "starting_structure": "a calculated one from the Materials Project"}, "values": {"band_gap_eV": 5.56, "gap_type": "indirect", "valence_top_at": "near k = (0.35, 0, 0.09)", "conduction_bottom_at": "Γ", "least_direct_gap_eV": 5.7, "least_direct_gap_at": "Γ", "band_gap_with_spin_orbit_eV": 5.56}, "ground_state": {"method": "r²SCAN", "program": "dft", "energy_above_hull_meV_per_atom": 7, "band_gap_eV": 4.58, "magnetic_order": "none"}, "notes_on_the_results": {"notes": ["Spin–orbit coupling doesn't change the gap in r²SCAN on this structure, and so is taken not to change HSE06's."]}, "run_times": {"this_property": ["HSE06 single point with band energies (14 atoms, 36 k-points, bands at 4 k-points): 15 s on 16 vCPUs (AMD EPYC).", "r²SCAN+SOC single point with band energies (14 atoms, 48 k-points, with a search for the band edges over many further k-points): 9 s on 16 vCPUs (Intel Xeon).", "Together these used 6.4 vCPU-minutes.", "Of these, the runs added for a study of the band edges with spin–orbit coupling (methods run: r²SCAN+SOC) used 2.4 vCPU-minutes.", "A calculation may also rest on runs that weren't added for it."]}}